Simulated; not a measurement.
{"material": "P4/mmm NbIr(101) on P4/mmm TiAlN₂(001) [rock salt (100)]", "family": "joints between two conductors", "design": {"substrate": "TiAlN2", "film": "NbIr", "fit": 1}, "method": "One abrupt interface between two stoichiometric slabs in vacuum, at 0 K, with the film strained to the substrate. Indices are on the axes of each space group's standard setting. Each crystal was relaxed beforehand in r²SCAN+rVV10 in VASP. The learned potential PET-MAD ranked its faces and endings, and with D3 chose the arrangement, and but for magnetic metals and some other magnets set the film's thinning and inner displacements and each slab's far face, which DFT holds as they are. r²SCAN+rVV10 in our DFT code (PAW, 480 eV, dipole correction) relaxed up to 6 Å on each side of the interface, and the same atoms of each slab alone, for up to three pairs of endings. The values are those of the pair with the highest work of separation less the cost of its two cuts, which is the potential's less what the bare slabs gain in DFT.", "check_against_measurements": {"summary": "The works were compared with published values for 30 pairs. The 6 pairs of solid elements, whose values rest on estimated surface energies, were 0.27 J/m² off (root mean square), but the 24 of a metal on a carbide, nitride or boride, mostly measured as liquid drops and then raised by 28% (the median by which the solid metals' calculated surface energies exceed their liquids' measured surface tensions), were 1.3 J/m² too high on average, and their differences hardly beat predicting none (1.15 against 1.26 J/m²). The work functions of 41 faces, nearly all of elements, were 0.31 eV off, and 0.11 eV too low on average. Works between other compounds, and the distance, are unchecked. About a fifth of the library was added after this comparison: most of its magnets, ordered alloys and semimetals, every crystal of over 24 atoms, and those with Pr, Nd or a noble gas.", "properties": {"work of separation": {"bar": "missed, with an error in a change of 1.18 J/m², against a bar of 0.45 and 1.44 for predicting no change", "least_change_taken_as_resolved": "1.45 J/m²"}, "contact potential": {"bar": "missed, with an error in a change of 0.41 eV, against a bar of 0.30 and 0.82 for predicting no change", "least_change_taken_as_resolved": "0.45 eV"}}}, "warnings": ["Under this face, TiAlN₂'s ordered cell has planes with unlike shares of Al and Ti, where a random alloy's are alike. So its bare levels and the values belong to this ordering and ending, and needn't be the alloy's.", "TiAlN₂ is a small ordered cell, which stands for a crystal whose mixed atoms are usually disordered.", "Nothing tests how far the two crystals would react in time, or whether this interface could be grown. Other faces, endings or oxygen contents can give very different values."], "substrate": {"formula": "TiAlN2", "space_group": "P4/mmm", "lattice_lengths_A": [2.923, 2.923, 4.207], "face": "(001)", "cells_in_the_ending": 1, "outer_planes_before_relaxing": "TiN, AlN at 2.1 Å", "on_the_relaxed_bare_face": "each element's outermost atom lies at a depth of 0.0 Å for N, 0.0 Å for Ti and 2.1 Å for Al", "bare_work_function_eV": 1.66}, "film": {"formula": "NbIr", "space_group": "P4/mmm", "lattice_lengths_A": [2.853, 2.853, 3.857], "face": "(101)", "cells_in_the_ending": 1, "outer_planes_before_relaxing": "NbIr, NbIr at 2.3 Å", "on_the_relaxed_bare_face": "each element's outermost atom lies at a depth of 0.0 Å for Nb and 0.2 Å for Ir", "note": "The lattice lengths are the unstrained crystal's, and the bare levels the strained film's.", "bare_work_function_eV": 4.37}, "fit": "3 cells of NbIr(101) on 5 of TiAlN₂(001), with [010] along [100], in 42.7 Å² and 96 atoms; the film is strained by +2.5% and +1.6% in the plane and −1.9% along its normal", "values": {"work_of_separation_J_per_m2": 3.62, "shortest_distance_across_A": 2.33, "contact_potential_eV": 2.71}, "standard_errors": {}, "definitions": {"work_of_separation_J_per_m2": "The energy to part the interface into two relaxed slabs, with the film still strained.", "shortest_distance_across_A": "The shortest distance between an atom of the substrate and one of the film.", "contact_potential_eV": "The film's work function less the substrate's, on the bare faces that join."}, "search": ["the learned potential PET-MAD, with D3's dispersion, relaxed 32 placings of 2 pairs of endings, and has a work of separation of 3.67 J/m² for this one", "TiAlN₂ ends, before relaxing and in one cell of its face, in TiN, AlN at 2.1 Å", "NbIr ends, before relaxing and in one cell of its face, in NbIr, NbIr at 2.3 Å", "TiAlN₂'s indices are on its ordered cell's axes, and its (001) is the (100) face of its parent rock salt", "NbIr's (101) is (111) on the fcc-like axes that are often used for it"], "other_endings": ["in the same DFT with TiAlN₂ ending in AlN, TiN at 2.1 Å, which ranks 0.58 J/m² behind: contact potential +1.79 eV and work of separation 3.03 J/m², with a bare work function of 2.58 eV for TiAlN₂ and Nb–N nearest across (its joined cell's furthest atom, of Nb, moved 0.93 Å)"], "bonding": "shortest distance across 2.33 Å (Nb–N, the film's atom first); contacts within 1.17 times their covalent radii and 0.7 Å of both atoms' shortest: Nb–N 7.0 per nm² at 2.33–2.38 Å, Ir–Ti 11.7 per nm² at 2.50–3.04 Å, Nb–Ti 18.7 per nm² at 2.82–3.02 Å", "structure": {"cell_A": [[2.923, 0.0, 0.0], [0.0, 14.617, 0.0], [0.0, 0.0, 38.4]], "symbols": "Al N Ti N Al N Ti N Al N Ti N Al N Ti N Al N Ti N Al N Ti N Al N Ti N Al N Ti N Al N Ti N Al N Ti N Al N Ti N Al N Ti N Al N Ti N Al N Ti N Al N Ti N Nb Ir Nb Ir Nb Ir Nb Ir Nb Ir Nb Ir Nb Ir Nb Ir Nb Ir Nb Ir Nb Ir Nb Ir Nb Ir Nb Ir Nb Ir Nb Ir Nb Ir Nb Ir", "substrate_atoms": 60, "positions_from_the_learned_potential_A": [[2.92, 0.0, 7.11], [1.46, 1.46, 7.03], [1.46, 1.46, 9.18], [2.92, 14.62, 9.19], [0.0, 0.0, 11.27], [1.46, 1.46, 11.27], [1.46, 1.43, 13.37], [0.0, 14.6, 13.33], [0.0, 14.6, 15.57], [1.46, 1.42, 15.4], [1.46, 1.59, 17.53], [0.0, 0.05, 17.57], [2.92, 2.93, 7.11], [1.46, 4.39, 7.03], [1.46, 4.38, 9.18], [2.92, 2.92, 9.19], [0.0, 2.92, 11.27], [1.46, 4.39, 11.27], [1.46, 4.4, 13.35], [0.0, 2.92, 13.34], [0.0, 2.94, 15.38], [1.46, 4.43, 15.37], [1.46, 4.37, 17.63], [0.0, 2.98, 17.26], [2.92, 5.85, 7.11], [1.46, 7.31, 7.03], [1.46, 7.31, 9.18], [2.92, 5.85, 9.19], [0.0, 5.85, 11.27], [1.46, 7.31, 11.27], [1.46, 7.29, 13.35], [0.0, 5.85, 13.29], [0.0, 5.85, 15.48], [1.46, 7.26, 15.37], [1.46, 7.32, 17.63], [0.0, 5.85, 17.52], [2.92, 8.77, 7.11], [1.46, 10.23, 7.03], [1.46, 10.23, 9.18], [2.92, 8.77, 9.19], [0.0, 8.77, 11.27], [1.46, 10.23, 11.27], [1.46, 10.26, 13.37], [0.0, 8.78, 13.34], [0.0, 8.75, 15.38], [1.46, 10.27, 15.4], [1.46, 10.1, 17.53], [0.0, 8.71, 17.26], [2.92, 11.7, 7.11], [1.46, 13.16, 7.03], [1.46, 13.16, 9.18], [2.92, 11.69, 9.19], [0.0, 11.69, 11.27], [1.46, 13.16, 11.27], [1.46, 13.15, 13.38], [0.0, 11.71, 13.33], [0.0, 11.71, 15.57], [1.46, 13.15, 15.49], [1.46, 13.15, 17.84], [0.0, 11.64, 17.57], [2.92, 1.35, 31.37], [1.47, 13.53, 31.2], [0.0, 13.47, 28.99], [1.46, 1.25, 29.2], [2.92, 11.76, 26.81], [1.46, 14.19, 26.81], [2.92, 0.29, 24.56], [1.46, 12.47, 24.56], [0.0, 13.15, 22.51], [1.46, 0.98, 22.18], [0.0, 0.78, 19.83], [1.46, 13.15, 20.37], [2.92, 11.1, 31.37], [1.47, 8.66, 31.2], [0.0, 8.6, 28.99], [1.46, 10.99, 29.2], [2.92, 6.88, 26.81], [1.46, 9.32, 26.81], [2.92, 10.03, 24.56], [1.46, 7.6, 24.56], [0.0, 8.29, 22.31], [1.46, 10.75, 22.18], [0.0, 10.9, 19.84], [1.46, 8.44, 20.11], [2.92, 6.23, 31.37], [1.47, 3.78, 31.2], [0.0, 3.73, 28.99], [1.46, 6.12, 29.2], [2.92, 2.01, 26.81], [1.46, 4.45, 26.81], [2.92, 5.16, 24.56], [1.46, 2.73, 24.56], [2.92, 3.39, 22.31], [1.46, 5.87, 22.16], [0.0, 5.84, 19.83], [1.46, 3.25, 20.11]], "relaxed_positions_A": [[2.92, 0.0, 7.11], [1.46, 1.46, 7.03], [1.46, 1.46, 9.18], [2.92, 14.62, 9.19], [0.0, 0.0, 11.27], [1.46, 1.46, 11.27], [1.46, 1.43, 13.39], [-0.0, 14.6, 13.34], [-0.0, 14.59, 15.61], [1.46, 1.41, 15.44], [1.46, 1.59, 17.59], [-0.0, 0.05, 17.62], [2.92, 2.93, 7.11], [1.46, 4.39, 7.03], [1.46, 4.38, 9.18], [2.92, 2.92, 9.19], [0.0, 2.92, 11.27], [1.46, 4.39, 11.27], [1.46, 4.41, 13.36], [-0.0, 2.92, 13.36], [-0.0, 2.96, 15.43], [1.46, 4.43, 15.41], [1.46, 4.37, 17.75], [-0.0, 2.99, 17.3], [2.92, 5.85, 7.11], [1.46, 7.31, 7.03], [1.46, 7.31, 9.18], [2.92, 5.85, 9.19], [0.0, 5.85, 11.27], [1.46, 7.31, 11.27], [1.46, 7.29, 13.36], [-0.0, 5.85, 13.29], [-0.0, 5.84, 15.55], [1.46, 7.25, 15.41], [1.46, 7.32, 17.74], [0.0, 5.84, 17.6], [2.92, 8.77, 7.11], [1.46, 10.23, 7.03], [1.46, 10.23, 9.18], [2.92, 8.77, 9.19], [0.0, 8.77, 11.27], [1.46, 10.23, 11.27], [1.46, 10.26, 13.39], [-0.0, 8.77, 13.36], [0.0, 8.73, 15.43], [1.46, 10.27, 15.44], [1.46, 10.09, 17.61], [-0.0, 8.7, 17.3], [2.92, 11.7, 7.11], [1.46, 13.16, 7.03], [1.46, 13.16, 9.18], [2.92, 11.69, 9.19], [0.0, 11.69, 11.27], [1.46, 13.16, 11.27], [1.46, 13.15, 13.39], [-0.0, 11.7, 13.34], [-0.0, 11.71, 15.62], [1.46, 13.15, 15.53], [1.46, 13.15, 17.91], [-0.0, 11.64, 17.63], [2.92, 1.39, 31.42], [1.47, 13.57, 31.25], [0.0, 13.51, 29.03], [1.46, 1.28, 29.24], [2.92, 11.8, 26.85], [1.46, 14.23, 26.85], [2.92, 0.33, 24.6], [1.46, 12.51, 24.6], [0.0, 13.18, 22.55], [1.46, 1.03, 22.22], [-0.0, 0.8, 19.88], [1.46, 13.15, 20.41], [2.92, 11.14, 31.42], [1.47, 8.7, 31.25], [0.0, 8.64, 29.03], [1.46, 11.03, 29.24], [2.92, 6.92, 26.85], [1.46, 9.36, 26.85], [2.92, 10.07, 24.6], [1.46, 7.64, 24.6], [-0.0, 8.33, 22.36], [1.46, 10.79, 22.22], [-0.0, 10.88, 19.88], [1.46, 8.42, 20.13], [2.92, 6.26, 31.42], [1.47, 3.82, 31.25], [0.0, 3.77, 29.03], [1.46, 6.16, 29.24], [2.92, 2.05, 26.85], [1.46, 4.49, 26.85], [2.92, 5.2, 24.6], [1.46, 2.77, 24.6], [2.92, 3.41, 22.35], [1.46, 5.93, 22.22], [-0.0, 5.84, 19.93], [1.46, 3.25, 20.13]], "largest_force_eV_per_A": 0.053}, "run_times": ["structure search with the learned potential PET-MAD and D3 (96 atoms): 124 s on 16 vCPUs (AMD EPYC).", "r²SCAN+rVV10 relaxation of a slab in our DFT code, 5 runs (36 to 96 atoms): 44 to 261 s each on 16 vCPUs (AMD EPYC, Intel Xeon).", "r²SCAN+rVV10 single point of a slab in our DFT code, 5 runs (36 to 96 atoms): 29 to 164 s each on 16 vCPUs (AMD EPYC, Intel Xeon)."]}